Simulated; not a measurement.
{"formula": "InN", "space_group": "F-43m", "property": "Raman spectrum", "method": {"name": "harmonic modes at Γ, from force constants by perturbation theory in r²SCAN", "program": "The DFT code, with our own scripts for the modes and their symmetries", "known_error": "In our tests on 8 metals, half of 23 measured Raman lines were met within 2.1%, but three were 13 to 15% off."}, "notes": ["The lines' areas aren't calculated.", "The k-points can move a metal's low modes far: in our tests a denser mesh raised one by half in one metal, and made a large imaginary one real in another."], "caution": "Some of these results are doubtful; see the notes after them.", "structure": {"cell": {"a": 4.999}, "sites": [["In", "4a", 0, 0, 0], ["N", "4c", 0.25, 0.25, 0.25]], "relaxed_in": "r²SCAN", "starting_structure": "a calculated one from the Open Quantum Materials Database"}, "values": {"lines_allowed_by_symmetry": 1, "strongest_line_cm-1": 459, "strongest_line_percent_of_area": null, "strongest_line_efficiency_1e-9_per_cm_per_sr": null, "total_efficiency_1e-9_per_cm_per_sr": null, "lines": [{"frequency_cm-1": 459, "symmetry": "T2", "kinetic_energy_and_motion": "N 89%"}], "optical_modes_by_where_symmetry_allows_them": {"Raman and infrared": "T2"}}, "ground_state": {"method": "r²SCAN", "program": "dft", "energy_above_hull_meV_per_atom": 13, "magnetic_order": "none"}, "notes_on_the_results": {"notes": ["In r²SCAN the crystal has no gap, so any laser would be in resonance.", "A separate calculation of its harmonic spectrum, by frozen waves, found no imaginary mode at its own wavevectors.", "The remaining notes are on the crystal's structure and ground state.", "The crystal lies 13 meV per atom above another structure of this formula, a measured one (COD 1010169) in space group P6_3mc.", "The ground state's bands, in r²SCAN, touch or overlap only slightly, and that functional can close a real gap."]}, "run_times": {"this_property": ["r²SCAN DFPT Γ-point phonons with their ground state (2 atoms, 19×19×19 k-mesh): 37 s on 16 vCPUs (AMD EPYC)."]}}